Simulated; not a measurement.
{"material": "amorphous As₄₄In₁₈S₃₈", "family": "infrared chalcogenide glasses", "design": {"base": "As", "second": "S", "second_percent": 38, "third": "In", "third_percent": 18, "fourth": null, "fourth_percent": 0}, "nominal_atomic_percent": {"As": 44.0, "In": 18.0, "S": 38.0}, "method": "One cell of this glass, which learned potentials quenched from the melt and DFT then relaxed. One cell's values scatter about the glass's. The melts were cooled under a load, which was chosen to bring six trial glasses near their measured densities. So fast a quench leaves more disorder than a real glass has, and the composition may really crystallise or unmix. VASP then calculated the cells in r²SCAN+rVV10 at one k-point, without spin. A cell counts as relaxed if no force is over 0.15 eV/Å. A learned potential proposes how the ions follow a strain or a field, and directions in which it slides are pinned. That can leave one cell's modulus a fifth too high. The moduli are Voigt's averages, an upper bound. Neighbours are counted within 0.4 Å of the sum of their covalent radii but not across four-membered rings, and their means are over the atoms. The mean bond length averages each kind of bond's median. The formation energy is from the elements' crystals and molecules, whose runs had their own cutoff and k-meshes, with no correction. The electrons' responses are plain r²SCAN's. The spectrum is of independent electrons on a finer mesh, with the empty bands raised by HSE06's shift. Tauc's line is fitted where α is 100,000 to 400,000 per cm. The index is at 1550 nm, from that spectrum alone. The index leaves out the defects' absorption, below the Tauc gap or under 0.25 eV in r²SCAN. A nearly gapless cell's index can be a fifth from the others'.", "check_against_measurements": {"summary": "Against measurements on chalcogenide films and glasses, this method's mean error, and its root-mean-square error in a change, were: density 3% low and 4% (32 cases, and 1 with no value); Young's modulus 14% low and 20% (32 cases); index 7% high and 11% (18 cases); dielectric constant κ 4% high and 24% (8 cases, and 2 with no value); Tauc gap 22% low and 29% (27 cases). Over amorphous materials of all sorts, they were 1% high and 2% for 50 bond lengths, and 1% high and 13% for 53 coordination numbers. Between like materials the Tauc gap did no better than predicting no change. There were too few cases to judge dielectric constant κ. No formation energy or thermal conductivity was compared.", "properties": {"density": {"bar": "met", "least_change_taken_as_resolved": "10%"}, "Young's modulus": {"bar": "missed, with an error in a change of 20%, against a bar of 13% and 44% for predicting no change", "least_change_taken_as_resolved": "22%"}, "refractive index": {"bar": "missed, with an error in a change of 11%, against a bar of 3.5% and 22% for predicting no change", "least_change_taken_as_resolved": "13%"}, "mean bond length": {"bar": "missed, with an error in a change of 2.7% among films, against a bar of 2% and 22% for predicting no change", "least_change_taken_as_resolved": "4%"}, "mean coordination number": {"bar": "missed, with an error in a change of 13% (15% among films), against a bar of 10% and 69% for predicting no change", "least_change_taken_as_resolved": "17%"}}, "failed": {"Tauc gap, between like materials": "an error in a change of 29%, against a bar of 9% and 24% for predicting no change"}}, "atoms_in_the_cell": {"As": 44, "In": 18, "S": 38}, "density_g_per_cm3": 4.442, "youngs_modulus_gpa": 37.997, "mean_coordination": 3.26, "mean_bond_length_angstrom": 2.518, "formation_energy_ev_per_atom": -0.238, "bulk_modulus_gpa": 29.616, "shear_modulus_gpa": 14.771, "failures": [], "structure_from_the_learned_potential": {"cubic_cell_side_angstrom": 13.479, "positions_angstrom": {"As": [[3.618, 12.055, 2.988], [11.775, 9.619, 9.421], [1.092, 2.847, 2.755], [5.894, 7.81, 12.582], [2.931, 5.244, 8.747], [1.591, 9.655, 12.356], [4.285, 9.162, 9.854], [5.068, 2.849, 6.604], [0.391, 12.072, 1.313], [12.713, 11.658, 10.512], [1.563, 3.361, 5.901], [3.553, 10.53, 0.184], [12.766, 0.075, 3.007], [3.545, 8.228, 4.296], [2.603, 9.361, 6.272], [12.411, 4.74, 7.76], [1.175, 5.572, 7.009], [3.714, 3.892, 4.785], [8.495, 6.953, 3.994], [1.317, 11.628, 9.082], [3.1, 0.217, 4.844], [1.642, 8.757, 2.829], [0.63, 8.023, 6.666], [2.894, 2.851, 7.935], [6.488, 9.727, 2.117], [5.424, 0.633, 5.57], [9.323, 9.687, 10.127], [6.226, 1.392, 3.352], [4.179, 6.989, 11.015], [8.827, 9.074, 2.707], [1.835, 9.382, 9.942], [4.981, 10.22, 4.088], [2.314, 7.315, 12.642], [13.2, 8.166, 4.348], [1.369, 11.14, 3.459], [1.417, 5.257, 2.224], [3.361, 2.049, 3.219], [13.308, 5.699, 4.121], [6.639, 5.749, 0.188], [4.741, 5.994, 7.176], [9.561, 9.585, 6.395], [4.081, 8.119, 0.726], [11.394, 13.106, 9.019], [4.498, 8.446, 7.534]], "In": [[11.477, 6.246, 0.947], [8.49, 5.886, 7.669], [6.498, 4.041, 3.081], [5.024, 12.77, 10.002], [8.541, 3.082, 13.048], [6.109, 10.561, 6.626], [1.213, 2.253, 0.244], [10.7, 9.47, 13.412], [10.878, 6.392, 10.417], [5.148, 2.796, 12.248], [11.552, 2.892, 10.737], [8.055, 1.288, 9.763], [10.069, 13.1, 5.694], [9.556, 2.77, 6.866], [9.545, 12.732, 2.032], [7.251, 12.398, 12.887], [1.429, 1.633, 10.196], [10.345, 2.784, 3.321]], "S": [[8.49, 0.921, 3.773], [6.226, 5.685, 8.774], [7.503, 12.341, 10.397], [8.493, 10.503, 8.18], [2.13, 13.366, 0.771], [9.704, 1.387, 11.666], [13.126, 1.419, 12.031], [12.455, 8.51, 1.303], [11.414, 1.95, 5.44], [10.516, 4.904, 12.432], [9.021, 7.794, 0.782], [5.153, 11.145, 12.184], [9.444, 3.736, 9.151], [12.039, 8.439, 11.371], [8.776, 4.068, 1.838], [4.452, 11.966, 7.776], [7.93, 7.951, 6.04], [6.681, 1.308, 0.102], [11.35, 1.215, 1.594], [11.125, 6.604, 7.724], [4.913, 4.471, 0.935], [13.001, 4.864, 9.941], [11.284, 11.877, 3.619], [2.461, 12.866, 10.633], [8.673, 7.531, 10.003], [8.302, 4.404, 5.612], [8.319, 0.697, 7.326], [8.361, 11.081, 5.21], [7.015, 11.921, 1.931], [9.875, 11.79, 13.176], [2.724, 3.158, 11.862], [0.115, 4.964, 0.441], [11.774, 11.974, 7.127], [12.734, 1.487, 8.689], [5.572, 1.804, 9.893], [6.965, 4.543, 11.719], [11.289, 5.28, 3.276], [6.391, 6.551, 3.392]]}}, "structure_relaxed_by_dft": {"cubic_cell_side_angstrom": 13.5, "positions_angstrom": {"As": [[3.639, 12.063, 2.977], [11.872, 9.587, 9.375], [0.954, 2.804, 2.877], [5.881, 7.86, 12.635], [2.904, 5.496, 8.68], [1.593, 9.607, 12.356], [4.356, 9.151, 9.883], [4.869, 2.927, 6.696], [0.385, 12.046, 1.27], [12.769, 11.623, 10.537], [1.244, 2.761, 6.367], [3.534, 10.533, 0.189], [12.767, 13.486, 2.985], [3.468, 8.249, 4.384], [2.587, 9.543, 6.293], [13.112, 4.628, 7.188], [1.55, 6.037, 6.656], [3.178, 3.795, 5.062], [8.433, 6.963, 3.93], [1.355, 11.642, 9.121], [3.106, 0.117, 4.922], [1.572, 8.758, 2.893], [0.558, 8.27, 6.823], [2.829, 2.966, 8.205], [6.405, 9.726, 2.124], [5.39, 0.693, 5.695], [9.468, 9.721, 10.222], [6.199, 1.405, 3.424], [4.233, 6.951, 11.035], [8.779, 9.072, 2.647], [1.908, 9.36, 9.945], [4.948, 10.214, 4.127], [2.325, 7.258, 12.632], [13.178, 8.173, 4.433], [1.368, 11.168, 3.447], [1.445, 5.182, 2.31], [3.234, 2.042, 3.373], [13.351, 5.677, 4.214], [6.662, 5.776, 0.203], [4.891, 6.055, 7.231], [9.546, 9.503, 6.384], [4.058, 8.135, 0.754], [11.435, 13.061, 9.028], [4.456, 8.512, 7.534]], "In": [[11.438, 6.25, 0.945], [8.488, 5.949, 7.546], [6.592, 4.01, 3.04], [5.044, 12.791, 10.052], [8.752, 3.17, 12.923], [6.156, 10.553, 6.662], [1.138, 2.312, 0.318], [10.692, 9.417, 13.232], [10.959, 6.373, 10.12], [5.272, 2.749, 12.388], [11.638, 2.939, 10.468], [8.105, 1.242, 9.784], [10.094, 13.097, 5.725], [9.472, 2.783, 6.804], [9.446, 12.71, 2.1], [7.285, 12.391, 12.899], [1.534, 1.71, 10.315], [10.424, 2.801, 3.271]], "S": [[8.479, 0.976, 3.79], [6.387, 6.085, 8.862], [7.527, 12.287, 10.393], [8.497, 10.375, 8.204], [2.078, 13.407, 0.776], [9.855, 1.385, 11.577], [13.16, 1.533, 11.992], [12.404, 8.539, 1.246], [11.389, 1.943, 5.449], [10.724, 4.93, 12.253], [8.974, 7.818, 0.738], [5.137, 11.161, 12.224], [9.426, 3.748, 9.1], [12.213, 8.351, 11.267], [8.867, 4.111, 1.767], [4.499, 12.039, 7.776], [7.82, 8.02, 5.909], [6.929, 1.311, 0.156], [11.347, 1.137, 1.584], [10.769, 6.91, 7.658], [4.961, 4.444, 0.992], [13.22, 4.789, 9.542], [11.258, 11.862, 3.634], [2.473, 12.883, 10.684], [8.766, 7.678, 10.598], [8.05, 4.363, 5.591], [8.314, 0.646, 7.334], [8.35, 11.115, 5.234], [6.892, 11.936, 1.961], [9.849, 11.804, 13.26], [2.829, 3.126, 12.068], [0.125, 4.985, 0.528], [11.791, 11.902, 7.145], [12.763, 1.377, 8.65], [5.629, 1.807, 9.984], [7.006, 4.587, 11.744], [11.32, 5.335, 3.364], [6.331, 6.529, 3.346]]}}, "run_times": ["melt and quench on a learned NEP in LAMMPS, and an anneal on PET-MAD-S 1.6, 6 runs (100 atoms): 1,278 to 1,585 s each on 4 vCPUs (AMD EPYC).", "r²SCAN+rVV10 relaxation in VASP, 6 runs (100 atoms): 429 to 705 s each on 16 vCPUs (AMD EPYC, Intel Xeon).", "r²SCAN response to a field in VASP, 3 runs (100 atoms): 905 to 2,712 s each on 16 vCPUs (AMD EPYC, Intel Xeon).", "r²SCAN+rVV10 force constants in VASP, 3 runs (100 atoms): 357 to 730 s each on 16 vCPUs (AMD EPYC, Intel Xeon).", "r²SCAN+rVV10 elastic constants in VASP, 6 runs (100 atoms): 581 to 880 s each on 16 vCPUs (AMD EPYC, Intel Xeon).", "HSE06 levels in VASP, 4 runs (100 atoms): 97 to 177 s each on 16 vCPUs (AMD EPYC, Intel Xeon).", "r²SCAN optical spectrum in VASP, 4 runs (100 atoms): 316 to 783 s each on 16 vCPUs (AMD EPYC, Intel Xeon).", "r²SCAN response to a field in VASP, with no result: 5,834 s on 16 vCPUs (AMD EPYC)."]}